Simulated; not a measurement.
{"step": "Mo(CH2CHCH2)Cp(CO)2* → Mo(CH2CHCH2)Cp(CO)* + CO*", "covered_by": "CH2CHCH2*, 3 in the cell, or 1.8 a nm²", "abbreviations": {"Cp": "cyclopentadienyl, C5H5"}, "face": "Mo(321)", "about": "Part of a network of reactions for the thermal atomic layer deposition of Mo on itself. The slab was cut from the crystal at rev-vdW-DF2's lattice (a = 3.149 Å), and is 8.2 Å thick, with its lowest 45% of atoms held. It has narrow (110) terraces, between close-packed steps. In rev-vdW-DF2's tests of this slab with Cl, CO and an adatom, a finer k-mesh than the energies' moved an energy of adsorption by up to 0.02 eV (0.9%), a wider cell (where the site was the same) by 0.010 eV (0.5%), and more held layers by 0.007 eV (0.4%), where the percentages are of those energies' mean size.", "method": "Plane-wave PAW DFT in our DFT code. rev-vdW-DF2 made the structures and vibrations, from starts that learned potentials proposed, and r²SCAN+rVV10, optB88-vdW and RPBE are single points on those structures. optB88-vdW is close kin to rev-vdW-DF2, so their agreement shows little. RPBE has no dispersion, so it binds large fragments too weakly, to the slab and to each other. A star marks what is adsorbed. Energies are electronic, with no zero-point energy unless they say so. PET-MAD ran with D3 dispersion. The slab is Mo99, with its lowest 45 atoms held, in a cell of 1.67 nm² by 25 Å, with a dipole correction. Its k-mesh is 2×2 shifted for structures and 2×2 shifted for energies, which are extrapolated from a Gaussian smearing of 0.2 eV. Each energy had a search for lower electronic states. rev-vdW-DF2's also tested for a magnet, and the other methods have spin only where it found one. In a bond or a structure the slab's atoms are marked (s) and the layer's (l), and z is from the slab's highest atom under the layer alone. Atoms count as bonded within 1.22 times the sum of their covalent radii plus 0.1 Å, and hollows of different stacking aren't told apart. Wavenumbers are with the slab held still, so by the reduced mass the stretch of a bond to one of its atoms is too low, by up to about half where that atom is much the lighter. The layer is held still too, so the stretch of a heavy atom's bond to one of its light atoms can be several times too low. The layer's copies are spectators, and whatever the equation names is added to them. Every structure has that same count, which stay whole on the slab but are arranged anew, and its energy is taken against the layer alone, as its own search arranged it, which needn't be the lowest way. What is added can squeeze the spectators into the rest of a small cell, which can cost more than on a wide face at this coverage. Only a metal atom that is added, bare or in a complex, may bond to spectators, and not if one of its ligands is their like. Any other bond to one counts as another species, and so as another step. Whether such a layer would form, or last at a process's temperature, isn't tested here. Each reactant and product is at its lowest found, in a cell of its own with the whole layer. But Mo(CH2CHCH2)Cp(CO)2* was sought by landing the free molecule, so a lower form may lie behind a barrier. A path may pass through such a form, and the values still count from the given one.", "the_layer_alone_in_rev-vdW-DF2": {"copies_by_their_bonds": {"C to 1 Mo; C to 2 Mo (×2)": 3}}, "search": "The learned potential PET-MAD began 18 scans and 40 guesses with the bonds half made, tried tops in 80 further arrangements of the spectators, and refined the lowest. A further search put DFT's top on the clean face among the spectators. DFT tried only the lowest few paths, and a lower one may exist. Moves between sites, of the spectators too, are taken to be faster than the step.", "known_errors": ["Against 15 barriers of small molecules on Ru, Rh, Ir and NiAl, derived from measurements (three are those of functionals that match molecular beams, one of them RPBE), the mean absolute error was 0.41 eV (46% of the mean size) in rev-vdW-DF2, 0.50 (55%) in r²SCAN+rVV10, 0.35 (39%) in optB88-vdW and 0.16 (18%) in RPBE. On average rev-vdW-DF2 put the 7 from the gas 0.56 eV (77%) too low, the 5 splittings on the surface 0.29 eV (31%) too low and the 3 recombinations 0.28 eV (22%) too high. In rev-vdW-DF2, 29 differences between them of over 0.2 eV (0.87 on average) were 58% off, and 86% had the right sign. So rev-vdW-DF2 missed our pass mark (0.2 eV and 25%, with differences under 50% off and 85% right in sign). RPBE met it. Trends between faces are barely tested. No measured case had a halogen, a precursor or a large ligand, or was on Mo or a silicide.", "In all 26 whole reactions that were checked against tabulated enthalpies (of metal halides, carbonyls and RuO₄), all four methods put the way from the gaseous precursor to the film too far uphill, by a mean 1.6 to 1.9 eV a molecule (47% to 57% of the mean size). Their spread doesn't show this error, and how it's shared among the steps is unknown.", "That check is of clean faces. Among spectators only two values were checked, water's binding among O on Ru and CO's barrier to burning among O on Rh (with 0.44 of a layer, against the measured 0.5), and the mean absolute error was 0.18 eV (20% of the mean size) in rev-vdW-DF2, 0.33 (37%) in r²SCAN+rVV10, 0.18 (21%) in optB88-vdW and 0.27 (30%) in RPBE. These are too few for a pass.", "A lower arrangement may exist. A fragment that is no step's reactant has seldom had such a start.", "Of 161 random states and tops on covered faces, a search twice as long from another seed found one lower by over 0.1 eV for 29 (18%), by 1.12 eV at most, and only a higher one for 25. It found one for 1 of the 2 that had none.", "In 14 random cases with no spin in the narrower cells, VASP's r²SCAN+rVV10 gave the saddles' heights over their two ends within 0.008 eV of this program's on average (1.0% of their mean size), and 0.04 eV at worst."], "outcome": "The top is a saddle that was converged on DFT's forces, with a negative curvature along its mode. DFT relaxations from its two sides gave the structures before and after it. Those could stop at 0.05 eV/Å, so either may be a shelf and no true minimum.", "top_above_the_reactants_eV": {"covered": {"rev-vdW-DF2": 0.42, "r²SCAN+rVV10": 0.41}, "clean": {"rev-vdW-DF2": 0.5, "r²SCAN+rVV10": 0.5, "optB88-vdW": 0.46, "RPBE": 0.37}}, "top_above_the_free_molecule_eV": {"covered": {"rev-vdW-DF2": -4.79, "r²SCAN+rVV10": -5.44, "optB88-vdW": -4.27, "RPBE": -0.93, "range": "4.51 eV, 117% of their mean size (1.17 eV without RPBE)", "signs": "agree"}, "clean": {"rev-vdW-DF2": -5.19, "r²SCAN+rVV10": -5.85, "optB88-vdW": -4.72, "RPBE": -1.98}}, "rise_of_the_top_from_the_clean_face_eV": {"rev-vdW-DF2": 0.39, "r²SCAN+rVV10": 0.41, "optB88-vdW": 0.45, "RPBE": 1.05, "range": "0.66 eV, 115% of their mean size (0.06 eV without RPBE)", "signs": "agree"}, "entrance": "PET-MAD pressed the molecule through the layer onto the slab and lifted it off in several ways, and DFT relaxed only the highest point of the lowest one or two, with the height of its centre held and springs that keep its bonds from stretching far, which can raise it. A point whose layer then moved by over 0.8 Å is passed over, so the easiest way in may be lower. It lay 4.7 Å from the slab, and at -0.21 eV against the free molecule in rev-vdW-DF2. So no clear barrier over the gas was seen, but the potential may hide one further in. The layer moved by up to 0.3 Å in that relaxation, so a point further in may lie higher.", "rates": {"about": "By transition-state theory, at kT/h over the highest in free energy of the top and the two sides, with no tunnelling, diffusion or count of equivalent paths. Where two fragments meet, a constant is per site, and is to be multiplied by both coverages. The adsorbate's atoms vibrate harmonically on a rigid slab, with imaginary modes and those under 50 cm⁻¹ raised to that, which understates the entropy of what is loosely bound. They leave out the layer's own vibrations and the entropy of its arrangements. The products apart have no energy here, so no rise to them is counted.", "°C": [200, 300, 400], "forward": {"rev-vdW-DF2_zero_point_change_to_the_top_eV": 0.0, "rev-vdW-DF2_prefactor_over_the_top_at_300_°C_per_s": "1.3e+13", "log10_rate_constant_per_s": {"rev-vdW-DF2": [8.7, 9.5, 10.0], "r²SCAN+rVV10": [8.7, 9.5, 10.1], "optB88-vdW": [8.9, 9.7, 10.2], "RPBE": [9.7, 10.3, 10.7], "range": [1.0, 0.8, 0.7], "range_without_RPBE": [0.2, 0.2, 0.2]}}, "from_the_gas": {"about": "Of an ideal gas that is trapped at every collision, and then either leaves or takes this step, on 15 sites a nm². It assumes a free way to where the path begins, which may be a ready hole in the layer, so the real chance may be orders of magnitude lower.", "collisions_per_site_and_s_at_10_Pa": [5000.0, 4600.0, 4200.0], "log10_chance_per_collision_if_the_way_in_is_free": {"rev-vdW-DF2": [0.0, 0.0, 0.0], "r²SCAN+rVV10": [0.0, 0.0, 0.0], "optB88-vdW": [0.0, 0.0, 0.0], "RPBE": [0.0, 0.0, -0.1], "range": [0.0, 0.0, 0.1], "range_without_RPBE": [0.0, 0.0, 0.0]}}}, "in_rev-vdW-DF2": {"apart": {"Mo(CH2CHCH2)Cp(CO)2*": "Mo to 6 Mo; C to 3 Mo (×3); H to 1 Mo (×3); C to 1 Mo (×6); C to 2 Mo; O to 1 Mo (×2)"}, "along_the_path": {"before": {"eV_against_the_top_on_the_structures_mesh": -0.41, "parting_Mo1–C20_Å": 2.22, "bonded": "Mo to 6 Mo; C to 3 Mo (×3); H to 1 Mo (×3); C to 1 Mo (×6); C to 2 Mo; O to 1 Mo (×2)"}, "top": {"eV_against_the_top_on_the_structures_mesh": 0.0, "parting_Mo1–C20_Å": 3.22, "bonded": "Mo to 6 Mo; C to 3 Mo (×2); H to 1 Mo (×3); C to 1 Mo (×7); C to 4 Mo; O to 1 Mo (×2)"}, "after": {"eV_against_the_top_on_the_structures_mesh": -0.17, "parting_Mo1–C20_Å": 3.67, "bonded": "Mo to 6 Mo; C to 3 Mo (×2); H to 1 Mo (×3); C to 1 Mo (×7); C to 4 Mo; O to 1 Mo (×2)"}}, "at_the_top": {"bonds_to_the_slab_Å": {"Mo1–Mo(s)": [2.49, 2.71, 2.85, 2.99, 3.05, 3.08], "C2–Mo(s)": [2.21, 2.25, 2.34], "H3–Mo(s)": [2.01], "H4–Mo(s)": [1.89], "C5–Mo(s)": [2.56], "C7–Mo(s)": [2.41], "H9–Mo(s)": [2.02], "C10–Mo(s)": [2.44], "C12–Mo(s)": [2.39], "C14–Mo(s)": [2.29], "C16–Mo(s)": [2.26], "C18–Mo(s)": [2.36], "C20–Mo(s)": [2.01, 2.24, 2.56, 2.61], "O21–Mo(s)": [2.41], "C22–Mo(s)": [2.2, 2.35, 2.63], "O23–Mo(s)": [2.22]}, "own_bonds_Å": {"C2–H3": 1.16, "C2–H4": 1.25, "Mo1–C5": 2.37, "C2–C5": 1.48, "Mo1–C7": 2.22, "C5–C7": 1.45, "C7–H9": 1.18, "C10–C12": 1.42, "C12–C14": 1.43, "Mo1–C16": 2.64, "C14–C16": 1.46, "C10–C18": 1.43, "C16–C18": 1.44, "C20–O21": 1.25, "Mo1–C22": 2.07, "C22–O23": 1.27}, "bader_charge_e": -3.13, "bader_charges_e": {"Mo1": 0.67, "C2": -0.56, "C5": -0.17, "C7": -0.37, "C10": -0.14, "C12": -0.12, "C14": -0.17, "C16": -0.22, "C18": -0.19, "C20": 0.12, "O21": -1.14, "C22": 0.09, "O23": -1.13}, "work_function_eV": {"the_layer_alone": 3.95, "with_it": 3.73}, "wavenumbers_cm-1": "120i 91 115 133 142 145 156 162 179 214 222 242 266 291 302 309 327 336 366 371 388 410 425 445 483 553 561 594 669 714 743 755 759 775 796 850 863 879 936 962 995 1018 1036 1054 1065 1076 1101 1157 1205 1220 1273 1295 1317 1336 1352 1364 1380 1384 1439 1515 2072 2374 2903 2995 3015 3097 3105 3140 3147", "to_the_nearest_spectators_Å": ["H19–H(l) 2.07", "O23–C(l) 2.87", "H9–C(l) 2.89"], "structure_Å": "Mo1 0.00 0.00 0.72; C2 -3.16 -1.08 0.42; H3 -4.20 -1.11 0.93; H4 -3.00 -2.32 0.32; C5 -2.16 -0.68 1.43; H6 -2.52 -0.04 2.24; C7 -1.11 -1.63 1.74; H8 -0.78 -1.63 2.78; H9 -1.44 -2.73 1.49; C10 3.85 -2.12 2.12; H11 4.93 -2.25 2.07; C12 2.90 -3.17 2.15; H13 3.13 -4.23 2.15; C14 1.60 -2.60 2.30; H15 0.71 -3.19 2.56; C16 1.75 -1.16 2.33; H17 1.03 -0.43 2.75; C18 3.16 -0.87 2.21; H19 3.57 0.12 2.37; C20 2.76 1.58 0.19; O21 2.91 2.29 1.20; C22 -0.90 1.82 1.12; O23 -1.69 2.43 1.90; Mo(s) 2.13 0.56 -1.43; Mo(s) -0.23 -0.87 -1.60; Mo(s) 0.04 2.23 -0.83; Mo(s) -2.35 0.66 -0.75; Mo(s) -0.12 -2.95 -0.01; Mo(s) 2.30 -1.85 0.25; Mo(s) -2.65 -2.24 -1.55; Mo(s) -4.85 -0.49 -0.87; Mo(s) 4.55 1.89 -1.62; Mo(s) 2.46 3.56 -0.79; Mo(s) 4.65 -0.20 -0.07; Mo(s) -1.89 3.67 0.07; H(l) 5.61 -0.14 2.57; C(l) -1.10 5.24 1.83; C(l) -2.14 -5.49 1.96"}}, "doubts": ["Some of these results are doubtful; see the notes after them."], "notes_on_the_results": {"doubts": ["Mo(CH2CHCH2)Cp(CO)2* has a ring that lies on the surface, and holds its Mo by only one carbon, so it's well on the way to splitting.", "Mo(CH2CHCH2)Cp(CO)2* on the clean face has a ring that lies on the slab, and holds its Mo by only one carbon, so it's well on the way to splitting.", "In rev-vdW-DF2 1 of 5 starts of Mo(CH2CHCH2)Cp(CO)2* on the clean face didn't stay as they were. The lowest of those became MoCp(CO)2* + CH2CHCH2*, 0.60 eV above the given state, which may be short-lived."]}, "run_times": ["a search for a fragment's layers with the learned potential PET-MAD (203 atoms): 6,594 s on 16 vCPUs (Intel Xeon).", "anneals by molecular dynamics, and relaxations with a learned potential, and not DFT (123 atoms): 60 s on one shared H100.", "relaxations with a learned potential, and not DFT (123 atoms): 4 s on one shared H100.", "rev-vdW-DF2 relaxation of a slab in our DFT code, 5 runs (123 atoms): 245 to 671 s each on 16 vCPUs (AMD EPYC, Intel Xeon).", "rev-vdW-DF2 single point on a slab in our DFT code, with a search for lower electronic states, 4 runs (123 to 146 atoms): 55 to 1,893 s each on 16 vCPUs (AMD EPYC, Intel Xeon).", "a search for a fragment's poses with the learned potential PET-MAD (122 atoms): 4,320 s on 16 vCPUs (Intel Xeon).", "a search for a step's saddles with the learned potential PET-MAD, 3 runs (122 to 146 atoms): 1,496 to 4,305 s each on 16 vCPUs (AMD EPYC, Intel Xeon).", "a search for a fragment's poses among spectators with the learned potential PET-MAD (146 atoms): 2,371 s on 16 vCPUs (Intel Xeon).", "rev-vdW-DF2 search for a saddle and its ends in our DFT code, with the learned potential PET-MAD choosing the steps, 3 runs (146 atoms): 1,517 to 1,728 s each on 16 vCPUs (AMD EPYC, Intel Xeon).", "r²SCAN+rVV10 single point on a slab in our DFT code, with a search for lower electronic states, 2 runs (123 to 146 atoms): 272 to 404 s each on 16 vCPUs (AMD EPYC, Intel Xeon).", "optB88-vdW single point on a slab in our DFT code, with a search for lower electronic states, 2 runs (123 to 146 atoms): 131 to 557 s each on 16 vCPUs (Intel Xeon).", "RPBE single point on a slab in our DFT code, with a search for lower electronic states, 2 runs (123 to 146 atoms): 47 to 97 s each on 16 vCPUs (AMD EPYC, Intel Xeon).", "rev-vdW-DF2 force constants of an adsorbate by finite differences in our DFT code, 4 runs (146 atoms): 1,388 to 4,244 s each on 16 vCPUs (AMD EPYC, Intel Xeon)."]}